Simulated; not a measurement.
{"formula": "ScZr2NbZn8", "space_group": "R3m", "property": "Bader charges", "method": {"name": "r²SCAN, with Bader's analysis of the density", "program": "our DFT code", "known_error": "In our tests on over 100 crystals, our DFT code's and VASP's mean charges of an element differed by 0.01 e in the median, and by about 0.3 e at most, in perchlorates, where our DFT code's match a calculation with all the electrons."}, "notes": ["Sites are numbered by element in the order of the structure's list, and are given only where an element's atoms differ by 0.05 e or more.", "A Bader charge is not an oxidation state: in a salt it's usually smaller, and in an alloy it also counts how the atoms share the space.", "Our own script averages the atoms' charges, and gives any maximum of the density on a bond between two like atoms of a non-metal or metalloid to those atoms.", "Electrons between the atoms, as in an electride, count as an atom's unless the density has a maximum there.", "The remaining notes are on the crystal's structure and ground state.", "r²SCAN can give a metal moments that are too large, or that the real one lacks, and can choose the wrong order."], "caution": "The crystal's structure or ground state is in some doubt; see the notes after the results.", "structure": {"cell": {"a": 5.139, "c": 25.337}, "sites": [["Sc", "3a", 0, 0, 0], ["Zr", "3a", 0, 0, 0.1275], ["Zr", "3a", 0, 0, 0.6216], ["Nb", "3a", 0, 0, 0.4977], ["Zn", "3a", 0, 0, 0.3119], ["Zn", "3a", 0, 0, 0.8123], ["Zn", "9b", 0.166, 0.834, 0.3959], ["Zn", "9b", 0.1667, 0.8333, 0.8948]], "relaxed_in": "r²SCAN", "starting_structure": "a calculated one, made by putting other elements into a structure from the Materials Project or the Crystallography Open Database and relaxing it with the learned potential PET-OMat"}, "values": {"mean_charges_e": {"Sc": 1.4, "Zr": 1.19, "Nb": 0.44, "Zn": -0.53}, "charges_of_unlike_sites_e": {"Zr1": 1.24, "Zr2": 1.15, "Zn1": -0.69, "Zn2": -0.44, "Zn3": -0.55, "Zn4": -0.49}, "mean_basin_volumes_Å3": {"Sc": 12.1, "Zr": 16.5, "Nb": 18.9, "Zn": 16.1}}, "ground_state": {"method": "r²SCAN", "program": "our DFT code", "energy_above_hull_meV_per_atom": 30, "magnetic_order": "antiferromagnetic", "kind_of_order_is_decided_in_this_method": false}, "notes_on_the_results": {"notes": ["The remaining notes are on the crystal's structure and ground state.", "The magnetic order is undecided, since the lowest states are too close to rank with confidence."]}, "run_times": {"this_property": ["Our DFT code, r²SCAN single point with Bader charges (24 atoms, 256 k-points, spin-polarised): 2.8 min on 16 vCPUs (AMD EPYC)."]}}